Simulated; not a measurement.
{"conductor": "NiAl (CsCl type)", "boundary": "Σ3 (112)[1-10] symmetric tilt boundary", "disorientation_deg": 60.0, "guest": "Ni in place of Al", "series": ["The resistance that guests add to the Σ3 (112)[1-10] symmetric tilt boundary of NiAl (CsCl type)", "The resistance that Ni adds to conductors' grain boundaries"], "method": "Landauer transmission at zero bias between two semi-infinite perfect crystals, from plane-wave PAW DFT in our DFT code, in r²SCAN, PBEsol and LAK (the meta-GGA of Lebeda, Aschebrock and Kümmel), all on one structure. The junction's potential comes from a slab of 86 atoms, with about 15 Å or more of each crystal, k-points that span 38 Å or more, a Gaussian smearing of 0.1 eV and no search for lower electronic states. Each crystal's potential comes from a bulk run of its own. The plane waves fade out smoothly around 480 eV in r²SCAN, 360 eV in PBEsol and 570 eV in LAK. The conductance per area, G, is averaged over the electrons' energies at 300 K, with the atoms at rest, and is summed over 1,661 inequivalent k-points in r²SCAN, which the program refined. With G₁ and G₂ the perfect crystals' ballistic conductances, the specific resistance is 1/G − (1/G₁ + 1/G₂)/2, a formula that takes the arriving electrons' directions to be randomised. 1 fΩ m² is 10⁻¹⁵ Ω m². Those sizes and methods are of the cell with 4.98 guests per nm². The clean boundary has the same cutoffs, in its own repeat.", "structure_found_by": "The clean boundary is flat, ordered and at 0 K. 1,011 trials on interatomic potentials, ranked by the learned potential PET-MAD, proposed its forms, at the crystal's own composition. r²SCAN relaxed the best in a periodic bicrystal, whose boundaries are about 13 Å apart, and this is the lowest that ended soundly, or the simplest that ties with it. It was then set between two perfect crystals at r²SCAN's lattice, which were held at the offset of that bicrystal's grains, and r²SCAN relaxed the 20 Å between them again, in a slab with about 7 Å or more of each. At 1.24 guests per nm², a learned potential proposed the guest's sites, r²SCAN relaxed 4 of them, and the lowest sound one was taken. Each denser cell starts from that site in a smaller repeat, with no new search, so it needn't be the lowest form at its coverage, and whether it would form wasn't calculated. Every cell was relaxed as a bicrystal with guests at one of its two boundaries, whose grains could part and slide, and then between perfect crystals as the clean one was. The guests are an ordered array, and not a random one. The dilute guest had no moment over 0.1 μB, so no cell has spin.", "tests": "On 15 ordered grain boundaries in 11 conductors, 25 Å of each crystal in the slab changed the resistance by at most 0.5%. Relaxing a region about 10 Å thicker around each of those boundaries changed its resistance by at most 2%. As a second code, SIESTA with TBtrans repeated 200 of our smaller ordered boundaries in PBEsol, on the same structures and by the same formula. Of those, 95 had a guest, and 183 were drawn at random. It gave no result on 2 more. Our DFT code's whole resistance differed from SIESTA's by a median 1.3%, and by at most 20%. In seven null tests, in which the guest was the host's own atom in a shaken supercell, the resistance came within 1.5% of the clean boundary's, and our margin for a real change is twice that. Without the refined run, what the guests add in the main method moved by a median 0.2% of the clean boundary's resistance, and by at most 3%, in 51 cells of 19 cases. A null test at copper's coherent twin was then 3.6% off, so without that run the margin is 7% at a boundary that reflects under a tenth.", "lab_check": "We found no usable measurement of what a known amount of an impurity adds to a boundary's resistance. On elemental metals' clean boundaries this method missed its lab check, as in earlier studies, since real polycrystals resisted up to several times as much.", "the_dilute_site": {"about": "In r²SCAN, PBEsol and RPBE, on r²SCAN's structures, scaled to each method's lattice, at a fixed length and at 0 K. A negative energy favours the boundary over the guest's lowest such site in the bulk. In 20 tests, twice the area moved such an energy by about 0.04 eV on average (3 to 6% of the mean size), and by 0.2 eV at most. The lab check above isn't of these energies.", "sort": "in place of Al", "distance_from_the_boundary's_plane_A": 1.22, "segregation_energy_eV": {"r²SCAN": -0.44, "PBEsol": -0.43, "RPBE": -0.4}}, "by_coverage": [{"guests_per_nm2": 1.24, "guests'_spacing_along_their_rows_and_between_those_A": [9.5, 8.5], "doubts": ["Some of these results are doubtful; see the notes after them."], "results": {"r²SCAN": {"specific_resistance_fOhm_m2": 0.353, "conductance_per_fOhm_m2": 0.7646, "perfect_crystal's_ballistic_conductance_per_fOhm_m2": 1.05, "percent_of_channels_reflected": 27.0, "program's_estimate_of_the_k_sum's_error_in_the_conductance_percent": 0.6}, "PBEsol": {"specific_resistance_fOhm_m2": 0.34, "conductance_per_fOhm_m2": 0.7742, "perfect_crystal's_ballistic_conductance_per_fOhm_m2": 1.05, "percent_of_channels_reflected": 26.4, "program's_estimate_of_the_k_sum's_error_in_the_conductance_percent": 0.6}, "LAK": {"specific_resistance_fOhm_m2": 0.374, "conductance_per_fOhm_m2": 0.7517, "perfect_crystal's_ballistic_conductance_per_fOhm_m2": 1.05, "percent_of_channels_reflected": 28.1, "program's_estimate_of_the_k_sum's_error_in_the_conductance_percent": 0.6}}, "clean_boundary's_specific_resistance_fOhm_m2": {"r²SCAN": 0.291, "PBEsol": 0.281, "LAK": 0.306}, "added_resistance_fOhm_m2": {"r²SCAN": 0.062, "PBEsol": 0.06, "LAK": 0.068}, "added_as_percent_of_the_clean": {"r²SCAN": 21, "PBEsol": 21, "LAK": 22}, "agreement": "All 3 methods with a value have it raise the resistance, by 21% to 22%.", "in_r²SCAN": {"guest's_neighbours_within_1.25_times_its_shortest_bonds_A": {"Al": [2.37, 2.72, 2.72, 2.76, 2.85, 2.85], "Ni": [2.47, 2.48, 2.48, 2.53, 2.54, 2.63, 2.63]}, "widening_over_the_clean_boundary_A": -0.03, "grains'_slide_from_the_start_A": 0.08, "largest_change_in_a_distance_under_3.5_A_from_the_start_A": 0.04, "guest's_Bader_charge_e": "left out, as the program doubted its basins"}, "notes_on_the_results": {"doubts": ["In r²SCAN and PBEsol and LAK this cell or the clean one lacks the second, refined self-consistent run, so their difference is less sure."]}}, {"guests_per_nm2": 2.49, "guests'_spacing_along_their_rows_and_between_those_A": [6.4, 6.3], "doubts": ["Some of these results are doubtful; see the notes after them."], "results": {"r²SCAN": {"specific_resistance_fOhm_m2": 0.364, "conductance_per_fOhm_m2": 0.758, "perfect_crystal's_ballistic_conductance_per_fOhm_m2": 1.05, "percent_of_channels_reflected": 27.6, "program's_estimate_of_the_k_sum's_error_in_the_conductance_percent": 0.6}, "PBEsol": {"specific_resistance_fOhm_m2": 0.352, "conductance_per_fOhm_m2": 0.7669, "perfect_crystal's_ballistic_conductance_per_fOhm_m2": 1.05, "percent_of_channels_reflected": 27.0, "program's_estimate_of_the_k_sum's_error_in_the_conductance_percent": 0.6}, "LAK": {"specific_resistance_fOhm_m2": 0.383, "conductance_per_fOhm_m2": 0.7462, "perfect_crystal's_ballistic_conductance_per_fOhm_m2": 1.04, "percent_of_channels_reflected": 28.6, "program's_estimate_of_the_k_sum's_error_in_the_conductance_percent": 0.5}}, "clean_boundary's_specific_resistance_fOhm_m2": {"r²SCAN": 0.291, "PBEsol": 0.281, "LAK": 0.306}, "added_resistance_fOhm_m2": {"r²SCAN": 0.073, "PBEsol": 0.071, "LAK": 0.077}, "added_as_percent_of_the_clean": {"r²SCAN": 25, "PBEsol": 25, "LAK": 25}, "agreement": "All 3 methods with a value have it raise the resistance, by 25%.", "in_r²SCAN": {"guest's_neighbours_within_1.25_times_its_shortest_bonds_A": {"Al": [2.37, 2.67, 2.67, 2.78, 2.83, 2.83], "Ni": [2.48, 2.49, 2.49, 2.52, 2.53, 2.64, 2.64]}, "widening_over_the_clean_boundary_A": -0.06, "grains'_slide_from_the_start_A": 0.26, "largest_change_in_a_distance_under_3.5_A_from_the_start_A": 0.23, "guest's_Bader_charge_e": "left out, as the program doubted its basins"}, "notes_on_the_results": {"doubts": ["In r²SCAN and PBEsol and LAK this cell or the clean one lacks the second, refined self-consistent run, so their difference is less sure."]}}, {"guests_per_nm2": 4.98, "guests'_spacing_along_their_rows_and_between_those_A": [4.0, 5.0], "doubts": ["Some of these results are doubtful; see the notes after them."], "results": {"r²SCAN": {"specific_resistance_fOhm_m2": 0.494, "conductance_per_fOhm_m2": 0.6896, "perfect_crystal's_ballistic_conductance_per_fOhm_m2": 1.05, "percent_of_channels_reflected": 34.1, "program's_estimate_of_the_k_sum's_error_in_the_conductance_percent": 0.5}, "PBEsol": {"specific_resistance_fOhm_m2": 0.478, "conductance_per_fOhm_m2": 0.6987, "perfect_crystal's_ballistic_conductance_per_fOhm_m2": 1.05, "percent_of_channels_reflected": 33.4, "program's_estimate_of_the_k_sum's_error_in_the_conductance_percent": 0.4}, "LAK": {"specific_resistance_fOhm_m2": 0.521, "conductance_per_fOhm_m2": 0.6765, "perfect_crystal's_ballistic_conductance_per_fOhm_m2": 1.04, "percent_of_channels_reflected": 35.2, "program's_estimate_of_the_k_sum's_error_in_the_conductance_percent": 0.5}}, "clean_boundary's_specific_resistance_fOhm_m2": {"r²SCAN": 0.291, "PBEsol": 0.281, "LAK": 0.306}, "added_resistance_fOhm_m2": {"r²SCAN": 0.203, "PBEsol": 0.198, "LAK": 0.215}, "added_as_percent_of_the_clean": {"r²SCAN": 70, "PBEsol": 70, "LAK": 70}, "agreement": "All 3 methods with a value have it raise the resistance, by 70%.", "in_r²SCAN": {"guest's_neighbours_within_1.25_times_its_shortest_bonds_A": {"Al": [2.39, 2.53, 2.53, 2.76, 2.76, 2.89], "Ni": [2.47, 2.49, 2.5, 2.59, 2.59, 2.76, 2.76, 2.93]}, "widening_over_the_clean_boundary_A": -0.13, "grains'_slide_from_the_start_A": 0.72, "largest_change_in_a_distance_under_3.5_A_from_the_start_A": 0.52, "guest's_Bader_charge_e": -0.73}, "notes_on_the_results": {"doubts": ["From its start at the searched site the grains slid by 0.7 Å, and neighbours' distances changed by up to 0.5 Å. So the boundary has changed its form, and the added resistance includes that.", "In r²SCAN and PBEsol and LAK this cell or the clean one lacks the second, refined self-consistent run, so their difference is less sure."]}}], "the_boundary": {"about": "In r²SCAN, for the clean boundary in the periodic bicrystal. A bond joins unlike atoms within 3.1 Å. An atom is disturbed if its neighbours lie, as a root mean square, over a tenth of the shortest bond from their places in either grain.", "lattice_constants_A": [2.864, 2.864, 2.864], "energy_J_m2": 0.427, "excess_volume_A3_per_A2": 0.12, "repeat's_area_A2": 20.1, "the_boundary's_plane_is": "a mirror", "disturbed_atoms_per_nm2": 29.9, "net_bonds_missing_per_nm2": 10.0, "shortest_distances_A": {"bicrystal": {"Al–Al": 2.61, "Al–Ni": 2.43, "Ni–Ni": 2.52}, "bulk": {"Al–Al": 2.86, "Al–Ni": 2.48, "Ni–Ni": 2.86}}}, "structure_at_4.98_guests_per_nm2": {"guest's_place_among_the_atoms_between_counted_from_0": 15, "repeat_in_the_plane_A": [[4.05, 0.0, 0.0], [0.0, 4.9602, 0.0]], "lower_crystal": {"fills_the_heights_below_A": 2.983, "vectors_A": [[4.05, 0.0, 0.0], [0.0, 4.9602, 0.0], [-2.025, 1.6534, 1.1691]], "atoms_A": [["Ni", 1.012, 3.329, 3.568], ["Al", 1.012, 4.155, 5.906]]}, "atoms_between_A": [["Al", 1.012, 0.845, 3.569], ["Ni", 1.012, 3.326, 3.569], ["Al", 3.037, 2.501, 4.744], ["Ni", 3.037, 0.023, 4.735], ["Al", 1.012, 4.152, 5.91], ["Ni", 1.012, 1.663, 5.906], ["Al", 3.037, 0.843, 7.084], ["Ni", 3.037, 3.325, 7.078], ["Al", 1.012, 2.501, 8.221], ["Ni", 1.012, 0.031, 8.265], ["Ni", 3.037, 1.663, 9.401], ["Al", 3.037, 4.135, 9.434], ["Ni", 1.012, 3.406, 10.475], ["Al", 1.012, 0.956, 10.636], ["Ni", 3.037, 4.927, 11.701], ["Ni", 3.037, 2.44, 11.777], ["Al", 1.012, 3.524, 12.838], ["Ni", 1.012, 1.02, 13.005], ["Al", 3.037, 1.745, 14.065], ["Ni", 3.037, 4.235, 14.087], ["Ni", 1.012, 2.614, 15.216], ["Al", 1.012, 0.119, 15.263], ["Al", 3.037, 3.425, 16.402], ["Ni", 3.037, 0.946, 16.417], ["Al", 1.012, 1.775, 17.575], ["Ni", 1.012, 4.245, 17.584], ["Ni", 3.037, 2.606, 18.744], ["Al", 3.037, 0.124, 18.748], ["Al", 1.012, 3.432, 19.921], ["Ni", 1.012, 0.954, 19.918], ["Al", 3.037, 1.787, 21.084], ["Ni", 3.037, 4.268, 21.092], ["Al", 1.012, 0.133, 22.257], ["Ni", 1.012, 2.611, 22.257]], "upper_crystal": {"fills_the_heights_above_A": 22.842, "vectors_A": [[-4.05, 0.0, 0.0], [0.0, -4.9602, 0.0], [2.025, -1.6534, 1.1691]], "atoms_A": [["Ni", 1.012, 4.27, 17.581], ["Al", 1.012, 3.443, 19.919]]}}, "run_times": ["r²SCAN relaxation between two leads, in our DFT code (58 atoms): 12 s on one H200.", "r²SCAN relaxation of a bicrystal and its third vector, in our DFT code, 2 runs (88 to 176 atoms): 71 to 77 s each on 32 vCPUs (AMD EPYC).", "r²SCAN relaxation of a bicrystal and its third vector, in our DFT code, 2 runs (88 to 176 atoms): 11 s each on one H200.", "r²SCAN relaxation between two leads, in our DFT code, 3 runs (58 to 232 atoms): 126 to 302 s each on 32 vCPUs (Intel Xeon).", "r²SCAN transmission in our DFT code, 2 runs (86 to 344 atoms): 40 to 411 s each on one H100.", "PBEsol transmission in our DFT code (344 atoms): 300 s on one H100.", "LAK transmission in our DFT code (344 atoms): 453 s on one H100.", "PBEsol transmission in our DFT code, 3 runs (86 to 172 atoms): 474 to 2,807 s each on 32 vCPUs (AMD EPYC, Intel Xeon).", "LAK transmission in our DFT code, 3 runs (86 to 172 atoms): 248 to 3,063 s each on 32 vCPUs (AMD EPYC, Intel Xeon).", "r²SCAN transmission in our DFT code, 2 runs (86 to 172 atoms): 1,689 to 1,789 s each on 32 vCPUs (AMD EPYC, Intel Xeon).", "r²SCAN relaxation of a bicrystal and its third vector, in our DFT code, 2 runs (44 atoms): 21 to 219 s each on 16 vCPUs (AMD EPYC, Intel Xeon)."]}